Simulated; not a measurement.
{"formula": "Y2ScAlO6", "space_group": "P2_1/c", "property": "refractive index and optical absorption", "method": {"name": "r²SCAN by independent particles, moved to HSE06's gap, without excitons, local fields, phonons or spin–orbit coupling", "program": "dft", "known_error": "In our tests on 54 crystals with direct gaps over 1.2 eV, it missed the refractive index measured below the gap by 3% on average, while Abbe numbers were about a quarter too high, and absorption near the edge was often only half the measured."}, "notes": ["The onsets share the error of HSE06's gap. In our tests on 19 crystals other than halides to which it gave over 6 eV, HSE06 missed the measured gap, mostly an edge of absorption, by 0.65 eV on average, and was usually too narrow.", "Coordinates of k are in the reciprocal axes of the conventional cell.", "The remaining notes are on the crystal's structure and ground state.", "The gap in r²SCAN is typically 20 to 30% too narrow, by our tests."], "values": {"refractive_index_at_long_wavelengths": 1.95, "electronic_permittivity": 3.82, "refractive_index_at_589_nm": 1.98, "refractive_index_at_589_nm_by_polarisation": {"nearly perpendicular to the ab plane": 1.96, "along b": 1.99, "at 6° from a": 2.0}, "birefringence_at_long_wavelengths": 0.036, "birefringence_at_589_nm": 0.038, "abbe_number": 50, "onset_of_direct_absorption_at_1_per_μm_eV": 6.51, "onset_above_band_gap_eV": 0.21, "onset_of_direct_absorption_at_10_per_μm_eV": 6.93, "direct_absorption_at_589_nm_per_μm": 0, "efficiency_of_an_ideal_solar_cell_0.5_μm_thick_by_direct_absorption_percent": 0.0}, "structure": {"cell": {"a": 5.293, "b": 5.548, "c": 9.266, "beta": 124.55}, "sites": [["Y", "4e", 0.2666, 0.062, 0.7498], ["Sc", "2a", 0, 0, 0], ["Al", "2d", 0.5, 0, 0.5], ["O", "4e", 0.1537, 0.039, 0.2617], ["O", "4e", 0.2624, 0.6884, 0.0544], ["O", "4e", 0.3736, 0.2083, 0.0584]], "relaxed_in": "r²SCAN", "starting_structure": "a calculated one from the Alexandria database"}, "ground_state": {"method": "r²SCAN", "program": "dft", "energy_above_hull_meV_per_atom": 31, "magnetic_order": "none"}, "notes_on_the_results": {"notes": ["Every transition is moved up by 1.21 eV, which makes the least direct gap 6.47 eV, as in HSE06. The band gap in HSE06 is 6.30 eV, and without phonons nothing is absorbed between the two.", "The transition across r²SCAN's least direct gap, at the zone-boundary point k = (0.5, 0, 0), is weak: its Kane energy 2|p|²/m is 0.78 eV, as a mean over polarisations. The first transition at that point whose mean Kane energy is 1 eV or more lies 0.80 eV higher.", "Some polarisation reaches 1 per μm at 6.47 eV, and at 6.79 eV all of them do, a spread of 0.32 eV. The first polarisation lies along b and the last at 22° from c, 90° apart.", "Up to 13 eV, the mean ε₂, smoothed, has peaks of 4.0 at 7.5 eV and 7.5 at 10.3 eV."]}, "run_times": {"this_property": ["HSE06 single point with band energies (20 atoms, 24 k-points, bands at 5 k-points): 24 s on 16 vCPUs (AMD EPYC).", "r²SCAN single point with independent-particle optics, 2 runs (20 atoms, 72 k-points): 18 s (1 k-point for the optics, 65 empty bands) and 5.9 min (83 empty bands) on 4 vCPUs (AMD EPYC).", "Together these used 31 vCPU-minutes."]}}